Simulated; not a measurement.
{"formula": "K2RaSnTe4", "space_group": "I-42m", "property": "spin–orbit splittings at the band edges", "method": {"name": "r²SCAN with spin–orbit coupling", "program": "dft", "known_error": "In our tests on 11 semiconductors with no atom heavier than tellurium, r²SCAN's split-off energies were typically 5% under the measured ones (in Carrier and Wei, arXiv:cond-mat/0403409), while its gaps are usually too narrow, and its spin splittings have had only one test against measurement (Sakano et al., arXiv:1205.3005)."}, "notes": ["The bands, and so the gap, were made self-consistent with spin–orbit coupling, with no atom moved.", "Coordinates of k are in the reciprocal axes of the conventional cell.", "The remaining notes are on the crystal's structure and ground state.", "Nearly all the compounds of Ra from which the hull is built are copies of like elements' compounds, so a missing competing phase is likelier than usual.", "Without spin–orbit coupling, a narrow gap in r²SCAN+rVV10 of a compound of Sb, Te, Hg or Tl can be too wide as well as too narrow."], "structure": {"cell": {"a": 8.426, "c": 8.512}, "sites": [["K", "4c", 0, 0.5, 0], ["Ra", "2a", 0, 0, 0], ["Sn", "2b", 0, 0, 0.5], ["Te", "8i", 0.193, 0.193, 0.3139]], "relaxed_in": "r²SCAN+rVV10", "starting_structure": "a calculated one, made by putting other elements into a structure from the Materials Project or the Crystallography Open Database, with its cell estimated from like compounds, by learned potentials and a fit to DFT's volumes"}, "values": {"r²SCAN_gap_without_the_coupling_eV": 1.15, "r²SCAN_gap_with_the_coupling_eV": 1.07, "valence_top_at": "near k = (0.01, 0.01, 0)", "conduction_bottom_at": "zone-boundary point k = (0, 0, 1)", "valence_split_off_energy_eV": 0.43, "valence_spin_splitting_meV": 1, "valence_spin_splitting_coefficient_α_eV_Å": 0.07, "conduction_spin_splitting_meV": 0, "conduction_spin_splitting_coefficient_α_eV_Å": "under 0.05"}, "ground_state": {"method": "r²SCAN+rVV10", "program": "dft", "energy_above_hull_meV_per_atom": 0, "magnetic_order": "none"}, "notes_on_the_results": {"notes": ["Without the coupling, the valence edge at the zone-boundary point k = (0, 0, 1) has three levels within 286 meV. With it, the second pair of levels there lies 233 meV lower than the first, and the third 592 meV lower. That fits one threefold level which the crystal field has split, with a split-off energy of 426 meV, though the levels' orbitals weren't examined.", "Without the coupling, the conduction edge isn't a threefold level that lies clear of the other bands, so it gets no split-off energy.", "Spins at the valence edge: the band's two branches lie within 1 meV of each other. Near Γ they part by 2αk, with a linear coefficient α of 0.07 eV Å across [0 0 1] and next to nothing along it. The spins turn the opposite way to k as k goes round the point, in Dresselhaus's pattern. Their component along any one axis makes up at most 50% of their squared length, with each direction of k weighted by its splitting squared. Rashba's pattern makes up 0% of the spins' squared length, with the same weights.", "Spins at the conduction edge: the band's two branches lie within 1 meV of each other. Near the zone-boundary point k = (0, 0, 1) they have no splitting that is linear in k, or one with a coefficient under 0.05 eV Å. The fit gives about 0.011, which is too small to be resolved here."]}, "run_times": {"this_property": ["r²SCAN single point, 2 runs (8 atoms): 15 s (32 k-points) and 26 s (5×5×5 k-mesh) on 4 vCPUs (Intel Xeon).", "r²SCAN single point with band energies, 2 runs (8 atoms, 32 k-points): 20 s (bands at 3 k-points) and 46 s (bands at 39 k-points) on 4 vCPUs (Intel Xeon).", "r²SCAN+SOC single point with band energies (8 atoms, 32 k-points, with a search for the band edges over many further k-points): 73 s on 16 vCPUs (AMD EPYC).", "Together these used 27 vCPU-minutes."]}}